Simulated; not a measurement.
{"material": "amorphous Sb₂₄Ge₆Se₇₀", "family": "infrared chalcogenide glasses", "design": {"base": "Se", "second": "Ge", "second_percent": 6, "third": "Sb", "third_percent": 24, "fourth": null, "fourth_percent": 0}, "nominal_atomic_percent": {"Ge": 6.0, "Sb": 24.0, "Se": 70.0}, "method": "One cell of this glass, which learned potentials quenched from the melt and DFT then relaxed. One cell's values scatter about the glass's. The melts were cooled under a load, which was chosen to bring six trial glasses near their measured densities. So fast a quench leaves more disorder than a real glass has, and the composition may really crystallise or unmix. VASP then calculated the cells in r²SCAN+rVV10 at one k-point, without spin. A cell counts as relaxed if no force is over 0.15 eV/Å. A learned potential proposes how the ions follow a strain or a field, and directions in which it slides are pinned. That can leave one cell's modulus a fifth too high. The moduli are Voigt's averages, an upper bound. Neighbours are counted within 0.4 Å of the sum of their covalent radii but not across four-membered rings, and their means are over the atoms. The mean bond length averages each kind of bond's median. The formation energy is from the elements' crystals and molecules, whose runs had their own cutoff and k-meshes, with no correction. The electrons' responses are plain r²SCAN's. The spectrum is of independent electrons on a finer mesh, with the empty bands raised by HSE06's shift. Tauc's line is fitted where α is 100,000 to 400,000 per cm. The index is at 1550 nm, from that spectrum alone. The index leaves out the defects' absorption, below the Tauc gap or under 0.25 eV in r²SCAN. A nearly gapless cell's index can be a fifth from the others'.", "check_against_measurements": {"summary": "Against measurements on chalcogenide films and glasses, this method's mean error, and its root-mean-square error in a change, were: density 3% low and 4% (32 cases, and 1 with no value); Young's modulus 14% low and 20% (32 cases); index 7% high and 11% (18 cases); dielectric constant κ 4% high and 24% (8 cases, and 2 with no value); Tauc gap 22% low and 29% (27 cases). Over amorphous materials of all sorts, they were 1% high and 2% for 50 bond lengths, and 1% high and 13% for 53 coordination numbers. Between like materials the Tauc gap did no better than predicting no change. There were too few cases to judge dielectric constant κ. No formation energy or thermal conductivity was compared.", "properties": {"density": {"bar": "met", "least_change_taken_as_resolved": "10%"}, "Young's modulus": {"bar": "missed, with an error in a change of 20%, against a bar of 13% and 44% for predicting no change", "least_change_taken_as_resolved": "22%"}, "refractive index": {"bar": "missed, with an error in a change of 11%, against a bar of 3.5% and 22% for predicting no change", "least_change_taken_as_resolved": "13%"}, "mean bond length": {"bar": "missed, with an error in a change of 2.7% among films, against a bar of 2% and 22% for predicting no change", "least_change_taken_as_resolved": "4%"}, "mean coordination number": {"bar": "missed, with an error in a change of 13% (15% among films), against a bar of 10% and 69% for predicting no change", "least_change_taken_as_resolved": "17%"}}, "failed": {"Tauc gap, between like materials": "an error in a change of 29%, against a bar of 9% and 24% for predicting no change"}}, "atoms_in_the_cell": {"Ge": 6, "Sb": 24, "Se": 70}, "density_g_per_cm3": 4.772, "youngs_modulus_gpa": 17.181, "mean_coordination": 2.52, "mean_bond_length_angstrom": 2.55, "formation_energy_ev_per_atom": -0.128, "bulk_modulus_gpa": 14.318, "shear_modulus_gpa": 6.608, "failures": [], "structure_from_the_learned_potential": {"cubic_cell_side_angstrom": 14.391, "positions_angstrom": {"Ge": [[6.68, 11.075, 3.902], [8.824, 5.844, 4.846], [8.88, 10.205, 9.023], [2.484, 2.501, 1.026], [5.793, 8.168, 9.424], [13.413, 13.534, 10.583]], "Sb": [[12.802, 5.296, 5.122], [8.004, 11.713, 0.6], [8.626, 8.493, 2.778], [0.632, 9.767, 1.718], [7.163, 3.018, 10.315], [14.226, 1.916, 4.471], [4.248, 5.555, 0.203], [9.754, 12.623, 6.577], [2.457, 13.333, 1.02], [4.612, 10.026, 0.844], [13.256, 5.588, 9.839], [5.015, 1.512, 3.502], [9.901, 4.341, 7.692], [2.87, 6.093, 9.569], [9.723, 4.483, 1.494], [9.93, 11.946, 11.916], [1.16, 10.26, 10.749], [13.918, 2.216, 11.943], [10.258, 4.209, 12.163], [6.789, 0.676, 12.97], [1.347, 9.003, 6.652], [3.706, 2.547, 11.391], [12.985, 5.778, 14.255], [5.603, 1.515, 7.176]], "Se": [[8.268, 0.206, 1.94], [11.284, 6.573, 1.672], [1.203, 6.167, 5.907], [3.894, 11.784, 13.508], [5.474, 11.547, 8.883], [1.418, 12.522, 5.799], [4.197, 7.428, 12.609], [12.113, 0.15, 12.25], [5.107, 10.111, 10.663], [10.484, 14.328, 8.496], [3.696, 3.668, 2.685], [0.965, 4.578, 11.146], [7.011, 9.378, 0.011], [5.923, 12.154, 5.86], [1.064, 0.34, 10.661], [12.282, 3.103, 10.05], [0.543, 8.234, 9.204], [2.276, 2.489, 5.315], [11.966, 3.338, 14.256], [13.161, 12.887, 0.436], [0.765, 12.346, 13.735], [2.855, 9.694, 4.09], [7.598, 5.808, 2.802], [13.842, 3.995, 3.034], [4.429, 3.829, 9.184], [1.853, 1.397, 7.377], [2.991, 13.778, 6.999], [7.641, 5.403, 6.818], [11.434, 6.422, 7.75], [10.336, 4.034, 4.782], [4.301, 7.431, 7.733], [9.948, 7.901, 4.982], [6.807, 14.281, 5.374], [0.342, 11.402, 7.548], [5.594, 3.562, 12.894], [5.923, 3.201, 5.256], [7.648, 8.512, 7.983], [12.812, 14.188, 8.379], [7.694, 12.342, 9.092], [7.968, 1.771, 8.117], [6.983, 2.196, 1.846], [5.383, 12.149, 2.227], [3.101, 7.423, 3.596], [0.679, 1.124, 1.548], [10.502, 0.779, 2.279], [8.919, 1.525, 11.738], [10.802, 10.534, 7.69], [13.493, 8.99, 14.068], [2.042, 4.282, 13.908], [8.979, 11.274, 3.429], [8.431, 5.254, 13.785], [6.28, 8.783, 3.927], [13.129, 11.177, 10.911], [9.413, 9.512, 11.196], [13.724, 8.146, 3.342], [5.301, 0.509, 10.803], [8.667, 5.227, 10.082], [10.935, 0.809, 4.596], [11.667, 6.545, 12.082], [10.448, 11.12, 14.298], [6.11, 6.702, 11.315], [11.892, 13.131, 5.167], [13.485, 11.737, 2.506], [0.928, 8.444, 12.701], [13.561, 9.505, 5.252], [7.334, 12.439, 12.444], [1.107, 4.989, 7.954], [2.193, 6.921, 1.51], [3.817, 0.856, 14.307], [13.168, 3.161, 6.576]]}}, "structure_relaxed_by_dft": {"cubic_cell_side_angstrom": 14.569, "positions_angstrom": {"Ge": [[6.73, 10.865, 3.95], [9.193, 5.908, 4.823], [8.788, 10.494, 9.162], [2.647, 2.539, 0.914], [5.685, 8.458, 9.707], [13.783, 13.76, 10.993]], "Sb": [[13.135, 5.26, 5.112], [7.834, 11.994, 0.626], [8.766, 8.499, 2.603], [0.409, 10.142, 1.77], [7.22, 2.923, 10.209], [0.082, 1.913, 4.483], [4.167, 5.91, 0.223], [9.862, 12.959, 6.781], [2.495, 13.555, 1.069], [4.557, 10.087, 0.896], [13.365, 5.864, 10.042], [5.33, 1.519, 3.237], [10.096, 4.443, 7.904], [3.041, 6.045, 9.852], [9.954, 4.516, 1.404], [9.821, 12.307, 12.089], [0.887, 10.213, 10.904], [14.011, 2.445, 12.113], [10.302, 4.261, 12.164], [6.783, 0.876, 13.054], [1.434, 8.839, 6.614], [3.76, 2.56, 11.473], [13.188, 5.908, 14.194], [6.077, 1.083, 6.951]], "Se": [[8.733, 0.312, 1.736], [11.536, 6.591, 1.553], [1.541, 6.201, 6.146], [3.863, 11.94, 13.822], [5.367, 11.844, 9.081], [0.875, 12.503, 6.199], [4.125, 7.751, 12.849], [12.264, 0.36, 12.311], [4.984, 10.425, 10.885], [10.829, 14.419, 8.795], [3.926, 3.653, 2.592], [0.662, 5.129, 11.689], [6.976, 9.612, 0.019], [6.543, 11.881, 6.077], [1.213, 0.327, 10.889], [12.542, 3.292, 10.081], [14.539, 8.385, 9.334], [2.585, 2.312, 5.357], [12.266, 3.426, 14.189], [13.252, 13.249, 0.472], [0.699, 12.569, 14.058], [3.009, 9.311, 4.482], [7.906, 5.67, 2.826], [14.238, 4.034, 3.077], [4.261, 3.802, 9.186], [2.071, 1.228, 7.403], [2.759, 13.584, 7.128], [8.004, 5.587, 6.826], [11.727, 6.558, 8.066], [10.71, 4.097, 4.902], [4.251, 7.517, 8.039], [10.206, 8.016, 4.78], [7.049, 14.024, 5.137], [14.133, 11.906, 8.037], [5.746, 3.599, 12.798], [6.428, 2.889, 5.136], [7.486, 8.789, 8.2], [13.168, 14.12, 8.549], [7.606, 12.638, 9.24], [8.36, 1.673, 8.038], [7.293, 2.194, 1.562], [5.156, 12.014, 2.622], [3.133, 7.101, 3.685], [0.753, 1.289, 1.419], [10.905, 0.948, 2.372], [8.972, 1.594, 11.732], [10.694, 10.705, 7.762], [13.598, 9.162, 14.321], [2.2, 4.356, 13.976], [8.975, 11.214, 3.236], [8.63, 5.313, 13.917], [6.463, 8.543, 3.878], [13.201, 11.461, 11.306], [9.364, 9.844, 11.34], [13.851, 8.338, 3.349], [5.334, 0.541, 10.847], [8.689, 5.239, 10.126], [11.214, 0.873, 4.697], [11.725, 6.711, 12.05], [10.31, 11.584, 14.529], [5.974, 6.888, 11.532], [11.94, 13.256, 5.251], [13.226, 11.918, 2.478], [0.944, 8.66, 13.047], [13.713, 9.391, 5.434], [7.292, 12.721, 12.602], [1.073, 5.2, 8.263], [2.131, 6.975, 1.569], [3.931, 0.825, 14.44], [13.604, 3.182, 6.587]]}}, "run_times": ["melt and quench on a learned NEP in LAMMPS, and an anneal on PET-MAD-S 1.6, 6 runs (100 atoms): 802 to 1,980 s each on 4 vCPUs (AMD EPYC, Intel Xeon).", "r²SCAN+rVV10 relaxation in VASP, 6 runs (100 atoms): 821 to 2,317 s each on 16 vCPUs (AMD EPYC).", "r²SCAN response to a field in VASP, with no result, 3 runs: 93 to 135 s each on 16 vCPUs (AMD EPYC).", "r²SCAN+rVV10 elastic constants in VASP, 6 runs (100 atoms): 783 to 1,768 s each on 16 vCPUs (AMD EPYC, Intel Xeon).", "HSE06 levels in VASP, 4 runs (100 atoms): 175 to 292 s each on 16 vCPUs (AMD EPYC, Intel Xeon).", "r²SCAN optical spectrum in VASP, 4 runs (100 atoms): 607 to 904 s each on 16 vCPUs (AMD EPYC).", "r²SCAN response to a field in VASP (100 atoms): 2,675 s on 16 vCPUs (Intel Xeon).", "r²SCAN+rVV10 force constants in VASP (100 atoms): 665 s on 16 vCPUs (AMD EPYC)."]}